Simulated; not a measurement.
{"material": "amorphous SiO₂/largely crystalline HfO₂ with an oxide layer of 50% Mg and 50% Th", "family": "dipole layers between amorphous silica and largely crystalline hafnia", "design": {"dopant": "Th", "codopant": "Mg", "share": 50}, "added_cations_1e14_per_cm2": {"Mg": 3.63, "Th": 3.63}, "method": "Learned potentials made this structure. NEP89 quenched the two films, and PET-MAD relaxed them, and then, with every mass set to 25 u, melted the middle of the stack at 5000 K, held it at 3200 K for 4.5 ps, cooled it to 1400 K in 9 ps and then to 100 K, and relaxed it. r²SCAN at 500 eV (PAW, Γ point, dipole correction) then relaxed it for up to 12 steps, towards 0.12 eV/Å. Atoms tagged 0 stayed where the potentials put them, and those tagged 2 moved as one body. The undoped stacks' and crystalline oxides' values were calculated beforehand in the DFT code, with the same PAW files. A threshold shift is the vacuum step of a blank, which is the same stack with a layer of HfO₂, less this stack's.", "check_against_measurements": "This method missed its check: for six elements, differences between mean shifts were 0.32 V off, where 0.25 was allowed and predicting no change gives 0.44. That supports a large change's direction, and not its size. The other quantities are unchecked. No measured shift was compared for Th.", "limits": "There is no silicon channel, gate metal or fixed charge, and the layer was put at the interface by hand. The potentials have no explicit long-range electrostatics. PET-MAD's energies favour large dipoles more than r²SCAN's do, so it probably exaggerates differences between layers. The slab's free faces can set its gap. The melt's height is fixed by an assumed volume for each oxide, which the added thickness mostly repeats.", "note": "This is one small glass. Its step scatters from glass to glass by 0.6 to 1.2 V, depending on the layer, so only the mean of many is a prediction. A state's shares are as the DFT code divides it among the atoms, and another division would give other shares.", "zero_of_the_shifts": "The blank only adds HfO₂ to HfO₂, which should shift nothing, yet its vacuum step lies 0.26 ± 0.05 V from that of the stack with no layer, for an unknown cause. So the zero of these shifts is unsure by about that much, and those from the blank were mostly more negative than the measured ones.", "threshold_shift_of_all_cells_V": {"mean": -0.279, "standard_error": 0.066, "cells": 128, "mean_from_the_stack_with_no_layer": -0.014}, "r2SCAN": {"vacuum_step_hafnia_less_silica_eV": 0.226, "slab_gap_eV": 3.693, "highest_filled_state_shares": {"O": 0.94, "Si": 0.0, "Hf": 0.05, "Mg": 0.0, "Th": 0.01}, "lowest_empty_state_shares": {"O": 0.61, "Si": 0.17, "Hf": 0.0, "Mg": 0.03, "Th": 0.19}, "threshold_shift_V": -1.903, "largest_force_left_eV_per_angstrom": 0.097, "dopants": {"Mg": {"effective_coordination_number": 3.94, "oxygen_bond_angstrom": 2.003, "share_of_its_oxygens_on_Si": 0.79, "share_of_its_oxygens_on_Hf": 0.36}, "Th": {"effective_coordination_number": 4.76, "oxygen_bond_angstrom": 2.293, "share_of_its_oxygens_on_Si": 0.31, "share_of_its_oxygens_on_Hf": 0.56}}, "Si_O_Si_bridges": 39, "oxygens_on_one_Si": 18, "O_O_bonds": 0}, "structure_from_the_learned_potentials": {"cell_angstrom": [10.5, 10.5, 29.0], "elements": "O O O O Si O O Si Si Si O O Si O O O O Si Si O O O O O Si Si O Si O O O O O Si Si Si O Si Si Si Si O O O O O O Si O O O O O O O O O O Si Si Si O O Si O O Si O O O Si O O O Hf O O Hf O O O Hf O O Hf O Hf Hf O O O O Hf Hf Hf O O O Hf Hf O O O O O O O Hf Hf Hf Hf O O Hf Hf O O O O Hf O O Hf Hf O Hf O Hf O O O Hf O O O O O O Hf O O O O O Mg O O O Th Th O Mg Mg O Th O O O Mg Th O O O O", "tags": "01001011111001110110111010011010100000000111001001101010000100000110111021211212122221222112111221122222221111111222111112112112121212122222121111111111111111111111", "positions_angstrom": [[6.782, 2.084, 7.509], [9.054, 8.676, 10.717], [2.41, 1.189, 8.306], [6.141, 0.869, 5.269], [10.117, 6.045, 14.051], [6.708, 7.78, 6.538], [4.19, 4.964, 18.548], [1.079, 0.826, 12.109], [0.107, 5.532, 9.802], [5.682, 5.542, 19.033], [2.603, 4.639, 12.335], [4.824, 8.987, 5.39], [7.979, 6.825, 6.956], [4.886, 2.228, 12.128], [4.398, 8.086, 11.571], [1.071, 6.666, 10.443], [10.348, 5.186, 8.191], [2.428, 0.426, 9.689], [8.331, 7.465, 9.914], [9.706, 1.882, 7.912], [1.186, 1.019, 10.498], [5.653, 6.608, 15.253], [9.047, 5.994, 10.341], [5.014, 4.557, 7.706], [4.797, 2.04, 10.537], [10.426, 5.354, 6.576], [1.465, 5.712, 6.124], [1.172, 3.952, 12.2], [2.16, 9.331, 9.386], [2.702, 5.34, 8.402], [0.355, 4.17, 10.725], [10.083, 3.88, 6.019], [1.12, 2.365, 12.637], [9.359, 0.531, 8.746], [7.016, 2.098, 5.896], [4.957, 0.007, 5.998], [5.346, 5.989, 5.448], [6.513, 0.741, 8.366], [1.21, 9.049, 8.03], [5.143, 7.518, 6.057], [9.977, 2.309, 6.365], [6.796, 7.415, 10.4], [2.313, 10.334, 12.512], [0.023, 4.678, 13.149], [9.336, 6.486, 6.08], [7.905, 10.429, 8.385], [4.226, 3.479, 9.905], [2.366, 6.455, 7.275], [0.948, 1.643, 6.03], [10.273, 10.4, 12.432], [6.099, 1.391, 9.799], [7.331, 5.355, 7.145], [0.761, 7.19, 13.727], [8.602, 1.874, 5.556], [4.624, 6.119, 9.903], [1.222, 7.476, 7.82], [6.362, 3.542, 5.496], [3.753, 7.246, 6.921], [2.174, 0.802, 6.71], [5.41, 6.895, 11.102], [5.979, 4.816, 6.426], [10.334, 9.829, 8.305], [5.356, 10.391, 7.595], [4.13, 4.898, 9.023], [1.809, 9.721, 6.682], [2.316, 4.075, 19.887], [6.954, 3.283, 14.351], [3.577, 0.885, 5.89], [9.114, 0.763, 10.342], [5.671, 5.835, 12.277], [8.901, 10.131, 11.527], [8.545, 7.534, 8.276], [7.615, 5.578, 21.904], [8.345, 4.085, 18.445], [2.363, 6.697, 22.201], [6.266, 5.948, 17.584], [5.718, 1.75, 20.026], [9.365, 1.445, 22.202], [0.554, 4.258, 18.107], [7.613, 8.104, 21.712], [9.57, 2.359, 16.387], [4.113, 4.113, 23.301], [4.105, 2.857, 21.718], [5.863, 8.07, 23.664], [2.363, 1.448, 22.202], [5.679, 6.845, 19.988], [5.865, 6.696, 22.196], [4.112, 9.362, 23.299], [2.366, 5.263, 23.731], [0.962, 7.134, 17.888], [3.812, 0.733, 10.401], [0.61, 8.103, 21.715], [5.808, 8.045, 16.622], [9.414, 0.607, 17.388], [2.518, 0.367, 18.195], [5.866, 5.262, 23.724], [0.611, 2.854, 21.72], [7.351, 8.354, 17.752], [4.919, 4.958, 16.311], [5.864, 1.446, 22.201], [9.364, 2.818, 23.672], [2.361, 8.07, 23.67], [5.863, 0.01, 23.727], [2.364, 0.012, 23.728], [4.113, 0.331, 21.908], [7.613, 2.854, 21.716], [2.283, 6.828, 20.04], [2.154, 5.504, 18.443], [7.532, 2.691, 19.552], [0.741, 2.771, 19.568], [4.321, 8.579, 19.554], [4.11, 7.642, 17.657], [7.598, 1.178, 18.095], [0.613, 9.359, 23.299], [7.614, 9.358, 23.297], [9.364, 0.008, 23.729], [6.06, 4.227, 19.879], [9.343, 7.183, 20.064], [6.041, 9.4, 19.979], [7.867, 8.648, 19.606], [5.713, 3.324, 17.106], [7.614, 0.329, 21.91], [4.135, 3.034, 19.619], [9.316, 4.199, 16.765], [9.363, 8.067, 23.667], [0.605, 8.179, 19.584], [0.728, 1.317, 18.158], [7.615, 4.112, 23.297], [4.015, 1.021, 15.049], [9.362, 5.261, 23.726], [1.798, 9.668, 16.733], [0.614, 4.11, 23.304], [2.427, 1.593, 20.088], [5.862, 2.821, 23.669], [2.361, 9.399, 19.585], [0.614, 0.327, 21.909], [0.616, 5.576, 21.91], [2.362, 2.821, 23.674], [9.365, 6.695, 22.197], [4.105, 8.106, 21.714], [9.385, 1.964, 20.086], [4.112, 5.58, 21.909], [6.871, 1.709, 14.714], [9.616, 9.598, 19.059], [6.831, 5.824, 13.913], [3.61, 2.073, 17.906], [7.762, 4.304, 15.36], [3.218, 8.409, 14.05], [4.579, 10.43, 13.475], [2.187, 7.905, 12.067], [7.461, 3.717, 12.884], [7.844, 10.444, 14.47], [4.521, 4.149, 12.647], [4.466, 10.067, 17.991], [5.577, 1.19, 16.827], [5.407, 4.019, 14.455], [7.661, 10.186, 12.525], [2.923, 5.548, 16.406], [8.773, 4.794, 12.039], [1.959, 7.725, 15.892], [10.24, 5.765, 15.624], [6.006, 9.597, 15.247], [9.089, 10.07, 15.845], [8.667, 6.33, 13.393]]}, "structure_after_r2SCAN": {"cell_angstrom": [10.5, 10.5, 29.0], "elements": "O O O O Si O O Si Si Si O O Si O O O O Si Si O O O O O Si Si O Si O O O O O Si Si Si O Si Si Si Si O O O O O O Si O O O O O O O O O O Si Si Si O O Si O O Si O O O Si O O O Hf O O Hf O O O Hf O O Hf O Hf Hf O O O O Hf Hf Hf O O O Hf Hf O O O O O O O Hf Hf Hf Hf O O Hf Hf O O O O Hf O O Hf Hf O Hf O Hf O O O Hf O O O O O O Hf O O O O O Mg O O O Th Th O Mg Mg O Th O O O Mg Th O O O O", "tags": "01001011111001110110111010011010100000000111001001101010000100000110111021211212122221222112111221122222221111111222111112112112121212122222121111111111111111111111", "positions_angstrom": [[6.782, 2.084, 7.509], [9.092, 8.704, 10.688], [2.41, 1.189, 8.306], [6.141, 0.869, 5.269], [10.086, 6.131, 13.87], [6.708, 7.78, 6.538], [4.188, 5.027, 18.311], [1.022, 0.844, 12.088], [0.111, 5.521, 9.783], [5.687, 5.591, 18.8], [2.59, 4.667, 12.248], [4.824, 8.987, 5.39], [7.979, 6.825, 6.956], [4.875, 2.248, 12.093], [4.493, 8.21, 11.432], [1.085, 6.656, 10.359], [10.348, 5.186, 8.191], [2.398, 0.437, 9.701], [8.369, 7.477, 9.911], [9.706, 1.882, 7.912], [1.128, 1.027, 10.463], [5.585, 6.668, 15.064], [9.066, 6.003, 10.309], [5.014, 4.557, 7.706], [4.786, 2.051, 10.519], [10.426, 5.354, 6.576], [1.465, 5.712, 6.124], [1.162, 3.968, 12.151], [2.157, 9.337, 9.383], [2.702, 5.34, 8.402], [0.36, 4.146, 10.665], [10.083, 3.88, 6.019], [1.11, 2.387, 12.598], [9.359, 0.531, 8.746], [7.016, 2.098, 5.896], [4.957, 0.007, 5.998], [5.346, 5.989, 5.448], [6.513, 0.741, 8.366], [1.21, 9.049, 8.03], [5.143, 7.518, 6.057], [9.977, 2.309, 6.365], [6.829, 7.424, 10.345], [2.243, 10.321, 12.407], [0.004, 4.709, 13.066], [9.336, 6.486, 6.08], [7.905, 10.429, 8.385], [4.213, 3.488, 9.889], [2.366, 6.455, 7.275], [0.948, 1.643, 6.03], [10.168, 10.508, 12.442], [6.083, 1.395, 9.785], [7.331, 5.355, 7.145], [0.732, 7.249, 13.494], [8.602, 1.874, 5.556], [4.622, 6.16, 9.845], [1.222, 7.476, 7.82], [6.362, 3.542, 5.496], [3.753, 7.246, 6.921], [2.174, 0.802, 6.71], [5.431, 6.95, 11.028], [5.979, 4.816, 6.426], [10.334, 9.829, 8.305], [5.356, 10.391, 7.595], [4.13, 4.898, 9.023], [1.809, 9.721, 6.682], [2.315, 4.135, 19.629], [6.937, 3.326, 14.178], [3.577, 0.885, 5.89], [9.084, 0.797, 10.32], [5.626, 5.884, 12.202], [8.858, 10.157, 11.488], [8.545, 7.534, 8.276], [7.603, 5.644, 21.617], [8.327, 4.208, 18.223], [2.352, 6.763, 21.914], [6.254, 6.018, 17.352], [5.706, 1.804, 19.719], [9.354, 1.512, 21.915], [0.536, 4.332, 17.861], [7.601, 8.17, 21.425], [9.547, 2.478, 16.161], [4.102, 4.179, 23.014], [4.093, 2.923, 21.431], [5.852, 8.136, 23.377], [2.351, 1.514, 21.915], [5.66, 6.906, 19.726], [5.854, 6.762, 21.909], [4.101, 9.428, 23.012], [2.354, 5.329, 23.444], [0.94, 7.186, 17.655], [3.792, 0.749, 10.391], [0.599, 8.169, 21.428], [5.749, 8.104, 16.438], [9.439, 0.696, 17.145], [2.509, 0.414, 17.912], [5.855, 5.328, 23.438], [0.6, 2.92, 21.433], [7.36, 8.405, 17.465], [4.883, 5.01, 16.135], [5.853, 1.512, 21.914], [9.353, 2.884, 23.386], [2.349, 8.136, 23.383], [5.852, 0.076, 23.44], [2.353, 0.078, 23.442], [4.101, 0.397, 21.622], [7.601, 2.92, 21.43], [2.287, 6.916, 19.775], [2.149, 5.567, 18.217], [7.521, 2.764, 19.268], [0.738, 2.834, 19.293], [4.277, 8.622, 19.313], [4.047, 7.627, 17.447], [7.608, 1.232, 17.828], [0.602, 9.425, 23.012], [7.603, 9.424, 23.011], [9.353, 0.075, 23.442], [6.047, 4.292, 19.661], [9.33, 7.268, 19.781], [6.011, 9.445, 19.677], [7.852, 8.714, 19.321], [5.736, 3.4, 16.977], [7.603, 0.395, 21.624], [4.131, 3.087, 19.343], [9.313, 4.308, 16.564], [9.351, 8.133, 23.38], [0.584, 8.272, 19.319], [0.749, 1.401, 17.867], [7.604, 4.178, 23.01], [4.028, 1.002, 14.868], [9.351, 5.327, 23.44], [1.728, 9.714, 16.492], [0.603, 4.176, 23.017], [2.428, 1.658, 19.798], [5.851, 2.887, 23.382], [2.337, 9.483, 19.324], [0.603, 0.393, 21.622], [0.604, 5.642, 21.624], [2.351, 2.887, 23.387], [9.354, 6.761, 21.91], [4.093, 8.172, 21.428], [9.378, 2.033, 19.787], [4.101, 5.646, 21.623], [6.892, 1.757, 14.558], [9.609, 9.678, 18.788], [6.842, 5.897, 13.808], [3.608, 2.112, 17.622], [7.75, 4.404, 15.123], [3.236, 8.381, 13.864], [4.605, 10.385, 13.318], [2.247, 7.89, 11.927], [7.396, 3.712, 12.68], [7.826, 10.481, 14.328], [4.508, 4.177, 12.561], [4.44, 10.05, 17.657], [5.572, 1.254, 16.627], [5.384, 4.023, 14.325], [7.556, 10.166, 12.394], [2.871, 5.574, 16.171], [8.754, 4.774, 11.941], [1.919, 7.75, 15.696], [10.204, 5.922, 15.447], [6.02, 9.618, 15.031], [9.146, 10.137, 15.617], [8.647, 6.389, 13.189]]}, "run_times": ["melt and quench of 2 cells with the learned potential PET-MAD, 64 runs (164 atoms): 2,047 to 6,307 s each on 4 vCPUs (AMD EPYC, Intel Xeon).", "r²SCAN relaxation, 128 runs (164 atoms): 174 to 1,179 s each on 16 vCPUs (AMD EPYC, Intel Xeon).", "HSE06 single point, 4 runs (164 atoms): 700 to 747 s each on 16 vCPUs (AMD EPYC)."]}